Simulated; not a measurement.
{"formula": "BiCuSCl2", "space_group": "Cmcm", "property": "band gap", "method": {"name": "HSE06, without phonons or spin–orbit coupling, but for the values that name the coupling", "program": "dft", "known_error": "In our tests on 56 compounds of Tl, Pb or Bi, HSE06 without spin–orbit coupling missed the measured gap by 0.5 eV on average, and was usually too wide."}, "notes": ["The change that spin–orbit coupling makes to the gap is from HSE06 made self-consistent with it.", "In our tests on 16 gaps under 4 eV, HSE06 with the coupling was 0.2 eV narrower than measured on average, and it can be 1 eV narrower in an ionic crystal.", "Coordinates of k are in the reciprocal axes of the conventional cell.", "The remaining notes are on the crystal's structure and ground state.", "r²SCAN binds monovalent Cu in halides too weakly against divalent Cu and the metal, by 0.3 to 0.5 eV for each Cu atom in our tests against measurement. So it makes the real CuCl, CuBr and CuI unstable, and halides with less Cu too stable.", "The ground state's two gaps alone don't show whether spin–orbit coupling has inverted the bands."], "structure": {"cell": {"a": 4.04, "b": 12.805, "c": 8.482}, "sites": [["Bi", "4c", 0, 0.2971, 0.25], ["Cu", "4a", 0, 0, 0], ["S", "4c", 0, 0.9365, 0.25], ["Cl", "8f", 0, 0.3527, 0.5623]], "relaxed_in": "r²SCAN", "starting_structure": "a measured one from the Crystallography Open Database"}, "values": {"band_gap_eV": 1.63, "gap_type": "direct", "valence_top_at": "zone-boundary point k = (0, 1, 0)", "conduction_bottom_at": "zone-boundary point k = (0, 1, 0)", "least_direct_gap_eV": 1.63, "band_gap_with_spin_orbit_eV": 1.26, "least_direct_gap_with_spin_orbit_eV": 1.26}, "measured": ["The measured optical gap is 1.25 eV, at an unstated temperature, by diffuse reflectance, on a polycrystalline sample, taken here to be of the form with space group Cmcm (Shen et al., arXiv:2406.16744, 2024).", "A measured optical gap includes the effect of vibrations, which usually narrow it, by as much as 1 eV in the widest gaps. The exciton's binding lowers it too, and only some calculations include that. It can lie above a calculated one where the gap is indirect or forbidden, or where it is read from a Tauc plot, which depends on the kind of transition that is assumed.", "Measured: band gap 1.44 eV (polycrystal, optical transmission)."], "ground_state": {"method": "r²SCAN", "program": "dft", "energy_above_hull_meV_per_atom": 31, "band_gap_eV": 0.77, "band_gap_with_spin_orbit_eV": 0.45, "magnetic_order": "none"}, "run_times": {"this_property": ["HSE06 single point with band energies, 2 runs (10 atoms): 23 s (45 k-points, bands at 5 k-points) and 28 s (96 k-points, bands at 1 k-point) on 16 vCPUs (AMD EPYC).", "HSE06+SOC single point with band energies (10 atoms, 45 k-points, bands at 1 k-point): 2.5 min on 16 vCPUs (AMD EPYC).", "Together these used 53 vCPU-minutes."]}}